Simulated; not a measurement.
{"formula": "DyOs2", "space_group": "P6_3/mmc", "property": "electric field gradients and quadrupole couplings", "method": {"name": "r²SCAN", "program": "our DFT code", "known_error": "These runs use's own PAW data, which differ from the ground state's."}, "notes": ["The gradients are for atoms at rest. Vzz is the tensor's principal value of largest size. A coupling is the size of eQVzz/h, for the isotope's tabulated quadrupole moment Q (Stone, IAEA, INDC(NDS)-0833, 2021). A site's number counts its element's sites in the structure's order.", "Spin–orbit coupling is left out, which can move the gradients at and beside Os. In our tests it moved some heavy elements' by next to nothing, and Bi's in Bi₂Se₃ by over half.", "In our tests on five metals of lanthanides with 4f in the core, each relaxed in both codes, our DFT code's and VASP's gradients at atoms other than the lanthanide and Pt differed by up to a quarter, and small ones and their asymmetries by more.", "Any hyperfine field from the 4f moments of Dy is left out.", "The remaining notes are on the crystal's structure and ground state.", "Dy is calculated as trivalent, with its 4f electrons held in the core, so their moment and levels are left out. Its PAW file is pslibrary's, regenerated with an added f projector that was set by agreement with VASP.", "The ground state's values with spin–orbit coupling are our DFT code's without it, plus the changes that VASP finds in r²SCAN, since our DFT code can't add it with our PAW files that hold 4f electrons in the core."], "values": {"sites": {"Dy": {"Vzz_1e21_V_per_m2": null}, "Os1": {"Vzz_1e21_V_per_m2": -22.4, "asymmetry": 0.0, "Vzz_axis": "along c", "isotope": "189Os", "quadrupole_coupling_size_MHz": 466, "highest_NQR_line_MHz": 233}, "Os2": {"Vzz_1e21_V_per_m2": -15.2, "asymmetry": 0.21, "Vzz_axis": "at right angles to c", "isotope": "189Os", "quadrupole_coupling_size_MHz": 317, "highest_NQR_line_MHz": 160}}}, "structure": {"cell": {"a": 5.261, "c": 8.897}, "sites": [["Dy", "4f", "1/3", "2/3", 0.0656], ["Os", "2a", 0, 0, 0], ["Os", "6h", 0.8289, 0.6578, 0.25]], "relaxed_in": "r²SCAN", "starting_structure": "a calculated one from the Materials Project"}, "ground_state": {"method": "r²SCAN", "program": "our DFT code", "energy_above_hull_meV_per_atom": 0, "magnetic_order_without_4f_moments": "none"}, "notes_on_the_results": {"notes": ["In 10²¹ V/m², Vzz comes out as −1.62 (asymmetry 0.00) at Dy. That isn't given as a value, since the 4f electrons are frozen as a round shell, which leaves out their own gradient.", "By Löwdin's projections in our DFT code, Os1's d orbitals hold 6.99 electrons, and dxy + dx²−y² − (dxz + dyz)/2 − dz² is +0.19, with z along the axis of Vzz; Os2's d orbitals hold 6.93 electrons, and dxy + dx²−y² − (dxz + dyz)/2 − dz² is +0.22, with z along the axis of Vzz. These counts move charge from anions to cations, so they compare only between sites with like neighbours, and to about 0.03 electron. A positive imbalance makes Vzz more positive, but uneven p orbitals, which aren't counted, often outweigh it.", "We haven't compared a gradient at Os1 and Os2 with measurement, so the known error doesn't cover it."]}, "run_times": {"this_property": ["Our DFT code, r²SCAN single point with electric field gradients (12 atoms, 1,008 k-points): 81 s on 4 vCPUs (Intel Xeon).", "Our DFT code, r²SCAN single point with electric field gradients on a coarser k-mesh as a check (12 atoms, 600 k-points): 59 s on 4 vCPUs (Intel Xeon).", "Our DFT code, r²SCAN single point (12 atoms, 600 k-points): 26 s on 4 vCPUs (AMD EPYC).", "Together these used 11 vCPU-minutes."]}}